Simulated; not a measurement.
{"formula": "Ca2CrO4", "space_group": "Pna2_1", "property": "magnetic ground state among collinear orders", "method": {"name": "r²SCAN+U (U = 1 eV on Cr)", "program": "dft", "known_error": "On oxides and halides with a U in our tests, it told rightly whether a magnet has a net moment or is an antiferromagnet in 158 of 184, missed measured ordered moments by 0.3 μB on average, and gave an order to 10 of 11 that really have none. Its competing phases and elements may have used any of our builds. Put on one zero, their energies agreed within 0.13 meV per atom in nine of ten, but about one magnetic run in fifty ended in another state."}, "notes": ["The moments are spins alone, and a site's is that within a sphere whose radius is about 0.4 of its atom's shortest bond.", "A label such as O4 counts that element's sites, in the structure's order.", "In our tests on oxides, the gap in r²SCAN with a U missed measured ones by 0.5 eV on average, and was about as often too wide as too narrow."], "caution": "Some of these results are doubtful; see the notes after them.", "values": {"magnetic_order": "antiferromagnetic", "kind_of_order_is_decided_in_this_method": true, "net_moment_μB_per_formula_unit": 0.0, "site_moments_μB": {"Cr": [1.54, -1.54], "O4": [0.03, -0.03]}, "list_of_orders": [{"order": "the ground state's order (spins opposed in all of the Cr–Cr pairs at 4.01 Å and half at 4.70 Å)", "energy_meV_per_magnetic_atom": -3.1}, {"order": "spins opposed in half of the Cr–Cr pairs at 4.01 Å and half at 4.70 Å", "energy_meV_per_magnetic_atom": -1.5}, {"order": "spins opposed in all of the Cr–Cr pairs at 4.01 Å and none at 4.70 Å", "energy_meV_per_magnetic_atom": -1.3}, {"order": "spins opposed in half of the Cr–Cr pairs at 4.01 Å and all at 4.70 Å", "energy_meV_per_magnetic_atom": -1.1}, {"order": "parallel spins", "energy_meV_per_magnetic_atom": 0}]}, "structure": {"cell": {"a": 6.842, "b": 9.593, "c": 5.467}, "sites": [["Ca", "4a", 0.0097, 0.2085, -0.0132], ["Ca", "4a", 0.164, 0.5601, 0], ["Cr", "4a", 0.1811, 0.9179, -0.0015], ["O", "4a", 0.0327, 0.0201, 0.6599], ["O", "4a", 0.1424, 0.5494, 0.4489], ["O", "4a", 0.2071, 0.7695, 0.8076], ["O", "4a", 0.2161, 0.3442, 0.7754]], "relaxed_in": "r²SCAN+U (U = 1 eV on Cr)", "starting_structure": "a guess, made by putting other elements into another crystal's structure, and relaxing or resizing it with learned potentials"}, "ground_state": {"method": "r²SCAN+U", "program": "dft", "energy_above_hull_meV_per_atom": 42}, "notes_on_the_results": {"notes": ["By their coarse meshes of k-points, the list's energies can be several meV off.", "Spins are opposed in all of the Cr–Cr pairs at 4.01 Å and in half at 4.70 Å. The pairs that O bridges at over 140° are Cr–O–Cr at 4.01 Å (152°), all opposed.", "This is the lowest state found from 13 collinear starts. The list's distances and energies, per Cr, are from rougher runs with fewer k-points, on the structure relaxed from parallel spins. With the full k-points, and relaxed only where that promised a gain, this state lies 3.1 meV per Cr below parallel spins. Relaxing this order promised next to no gain, so its structure is the one to which the parallel start relaxed. The list leaves out further states, from −0.9 up.", "The electrons with a U may settle in several states, and this is the lowest that a search found in this cell."]}}